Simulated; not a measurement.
{"formula": "Y3ZnGa3", "space_group": "C2/m", "property": "electric field gradients and quadrupole couplings", "method": {"name": "r²SCAN", "program": "dft", "known_error": "In our tests on 74 crystals, none a known magnet or with a U, 83 quadrupole couplings lay typically 10% from the measured ones, but small ones can be far off, and in four salts with nearly degenerate d orbitals Fe's Mössbauer splittings were mostly 1.6 to 3 times too large."}, "notes": ["The gradients are for atoms at rest. Vzz is the tensor's principal value of largest size. A coupling is the size of eQVzz/h, for the isotope's tabulated quadrupole moment Q (Stone, IAEA, INDC(NDS)-0833, 2021). A site's number counts its element's sites in the structure's order.", "The gradients are those of the magnetic state, whose order, uneven filling of the orbitals or slight distortion can give a site a gradient or an asymmetry that the structure's symmetry forbids. Where it makes a site's atoms differ, the largest is given. An NQR line leaves out the hyperfine field of that order, which would split it."], "caution": "Some of these results are doubtful; see the notes after them.", "structure": {"cell": {"a": 10.723, "b": 4.344, "c": 14.166, "beta": 110.52}, "sites": [["Y", "4i", 0.038, 0, 0.3812], ["Y", "4i", 0.1021, 0, 0.9213], ["Y", "4i", 0.2435, 0, 0.2228], ["Zn", "4i", 0.2531, 0, 0.6059], ["Ga", "4i", 0.3706, 0, 0.4554], ["Ga", "4i", 0.3894, 0, 0.9252], ["Ga", "4i", 0.463, 0, 0.7677]], "relaxed_in": "r²SCAN", "starting_structure": "a calculated one from the Alexandria database"}, "values": {"sites": {"Y1": {"Vzz_1e21_V_per_m2": 4.83, "asymmetry": 0.29}, "Y2": {"Vzz_1e21_V_per_m2": 2.31, "asymmetry": 0.12}, "Y3": {"Vzz_1e21_V_per_m2": 2.65, "asymmetry": 0.79}, "Zn": {"Vzz_1e21_V_per_m2": 3.66, "asymmetry": 0.4, "isotope": "67Zn", "quadrupole_coupling_size_MHz": 10.8, "highest_NQR_line_MHz": 3.14}, "Ga1": {"Vzz_1e21_V_per_m2": 4.97, "asymmetry": 0.12, "Vzz_axis": "at 71° to its shortest bond (to Zn)", "isotope": "69Ga", "quadrupole_coupling_size_MHz": 20.5, "highest_NQR_line_MHz": 10.3}, "Ga2": {"Vzz_1e21_V_per_m2": 3.65, "asymmetry": 0.95, "Vzz_axis": "at 51° to its shortest bond (to Ga)", "isotope": "69Ga", "quadrupole_coupling_size_MHz": 15.1, "highest_NQR_line_MHz": 8.61}, "Ga3": {"Vzz_1e21_V_per_m2": 4.01, "asymmetry": 0.9, "Vzz_axis": "at 35° to its shortest bond (to Zn)", "isotope": "69Ga", "quadrupole_coupling_size_MHz": 16.6, "highest_NQR_line_MHz": 9.34}}}, "ground_state": {"method": "r²SCAN", "program": "dft", "energy_above_hull_meV_per_atom": 18, "magnetic_order": "ferromagnetic"}, "notes_on_the_results": {"notes": ["By Löwdin's projections, Ga1's p orbital along the axis of Vzz holds 0.86 electrons, and the two across it 1.01 each on average; Ga2's p orbital along the axis of Vzz holds 0.76 electrons, and the two across it 0.92 each on average; Ga3's p orbital along the axis of Vzz holds 0.83 electrons, and the two across it 0.96 each on average. These counts move charge from anions to cations, so they compare only between sites with like neighbours, and to about 0.03 electron. In our tests an imbalance of under 0.2 electron followed the gradient poorly.", "At Y1, Y2, Y3 and Zn, a coarser mesh of k-points may change the gradient by up to a quarter, or by 0.04 × 10²¹ V/m² where it is small.", "Where the asymmetry is near 1, Vzz's sign and axis say little.", "The remaining notes are on the crystal's structure and ground state.", "DFT often gives a metal weak moments that the real one lacks, so this one's may not be real."]}, "run_times": {"this_property": ["r²SCAN single point with electric field gradients, 2 runs (14 atoms, spin-polarised): 51 s (288 k-points) and 2.0 min (735 k-points) on 16 vCPUs (AMD EPYC).", "r²SCAN single point (14 atoms, 288 k-points, spin-polarised): 65 s on 16 vCPUs (AMD EPYC).", "Together these used 62 vCPU-minutes."]}}